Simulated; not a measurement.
{"formula": "La4Al2O9", "space_group": "P2_1/c", "property": "point defect", "of": {"defect": "N on O's site", "site": ["O", "4e", 0.0633, 0.7392, 0.8778]}, "method": {"name": "HSE06 supercell at one k-point, with the atoms held where r²SCAN left them after a search in PBEsol, and corrected for its size", "program": "VASP 6.6.1, with our DFT code for the band gap and the permittivities, and pydefect 0.10.1 for the correction"}, "notes": ["The remaining notes are on the crystal's structure and ground state.", "The gap in r²SCAN is typically 20 to 30% too narrow, by our tests."], "caution": "Some of these results are doubtful; see the notes after them.", "structure": {"cell": {"a": 7.946, "b": 11.087, "c": 11.449, "beta": 109.82}, "sites": [["La", "4e", 0.0246, 0.0943, 0.2922], ["La", "4e", 0.1667, 0.6256, 0.5737], ["La", "4e", 0.3369, 0.1262, 0.9173], ["La", "4e", 0.4721, 0.5811, 0.188], ["Al", "4e", 0.1503, 0.1937, 0.6229], ["Al", "4e", 0.2721, 0.6957, 0.8689], ["O", "4e", 0.0633, 0.7392, 0.8778], ["O", "4e", 0.0703, 0.0079, 0.8981], ["O", "4e", 0.1374, 0.2284, 0.4708], ["O", "4e", 0.2029, 0.0445, 0.6748], ["O", "4e", 0.2694, 0.7172, 0.2388], ["O", "4e", 0.281, 0.2156, 0.2471], ["O", "4e", 0.279, 0.5443, 0.8268], ["O", "4e", 0.4146, 0.7336, 0.0172], ["O", "4e", 0.4252, 0, 0.1064]], "relaxed_in": "r²SCAN", "starting_structure": "a calculated one from the Materials Project"}, "values": {"host_band_gap_eV": 5.71, "stable_charges": null, "transition_levels": [{"charges": "+3/+2", "above_valence_band_eV": 1.08, "below_conduction_band_eV": 4.64}, {"charges": "+2/0", "above_valence_band_eV": null, "below_conduction_band_eV": null}, {"charges": "0/-1", "above_valence_band_eV": 2.21, "below_conduction_band_eV": 3.5}]}, "ground_state": {"method": "r²SCAN", "program": "our DFT code", "energy_above_hull_meV_per_atom": 12, "magnetic_order": "none"}, "notes_on_the_results": {"notes": ["Charges from +3 to −1 were calculated, in a supercell of 120 atoms whose images lie 11.5 Å apart. There, at one mean-value k-point, away from Γ, VASP relaxed 20 defect structures with PBEsol, and then, with r²SCAN, the best at each charge that the defect held. A relaxation stops, often at its first step in the second functional, once it is predicted to gain under 4 meV more in the first or 8 meV in the second, and that gain is counted. One that runs out of steps may have up to 50 meV left. The size correction (after Kumagai and Oba) uses a static permittivity of 13.2 to 17.8 by axis. Of three sites it is on the one that is lowest at a charge of −1, by 0.18 and 0.33 eV in PBEsol. Its other charges were started only there, and on another site its levels may differ. Of the nine sites that O has, only three were calculated.", "VASP then ran HSE06 on five of the defect's structures and on the perfect cell, with the atoms held. Those are the states that were stable in r²SCAN or might become so, and the hybrid hasn't tested any other charge. The valence-band top is the perfect cell's highest level, moved by r²SCAN's step from its k-point to the true top, and the gap of 5.7 eV is HSE06's by our DFT code.", "The study in r²SCAN has these doubts. The closed shell at a charge of +1 came out unstable beside a stable open one, from whose structure it wasn't started. So a lower form or spin of it may have been missed, and its energy and levels aren't settled. The hybrid ran only on its structures, so a level beside a charge of +1 isn't settled here either.", "As the Fermi level rises through the gap, the defect's charge seems to go from +3 to +2, then 0, then −1. (+3/+2) lies 1.08 eV above the valence-band top and 4.64 eV below the conduction-band bottom. (+2/0) isn't settled, and came out 1.70 eV above the valence-band top and 4.01 eV below the conduction-band bottom. It takes more than one electron at once, but there the charge +1 lies 0.04 eV higher, so near that a negative U isn't shown. (0/−1) lies 2.21 eV above the valence-band top and 3.50 eV below the conduction-band bottom.", "Counting from the valence-band top, the study from r²SCAN's energies, in the same gap, has (+3/+2) at 1.16 eV; (+2/0) at 1.59 eV; (0/−1) at 2.24 eV. Not all of that study's levels are settled.", "At a charge of −1, it has 2 Al at 1.80 Å and 2 La at 2.44 Å, where O had 2 Al at 1.77 Å and 2 La at 2.59 Å. At a charge of 0, with one unpaired electron and 74% of the atoms' spin on one N, it has 2 Al at 1.83 Å and 2 La at 2.60 to 2.67 Å, where O had 2 Al at 1.77 Å and 2 La at 2.59 Å. At a charge of +2, with one unpaired electron and 59% of the atoms' spin on one N, it has 1 O at 1.41 Å and 2 Al at 1.89 Å, where O had 2 Al at 1.77 Å and 2 La at 2.59 Å (of which 2 La are now 2.82 to 2.86 Å away), and one O atom has moved 1.4 Å towards the defect's site. At a charge of +3, with two unpaired electrons and 81% of the atoms' spin on one N and one O, it has 1 O at 1.29 Å, where O had 2 Al at 1.77 Å and 2 La at 2.59 Å (of which 2 La are now 2.81 to 2.92 Å away and 2 Al are now 2.07 Å away), and lies 0.6 Å off the site, and one O atom has moved 1.2 Å towards the defect's site.", "At a charge of +3, HSE06 leaves a force of 1.5 eV/Å, net of any in the perfect cell, on an atom, so that state might gain up to some tenths of an eV by relaxing.", "Much of the conduction-band bottom lies on La, whose 4f levels r²SCAN misplaces, so the defect's levels are less sure than usual.", "No charge more positive than +3 was calculated, though it may reach one, so a level may be missing. Each charge's spin was chosen at a k-point that splits degenerate levels, and in PBEsol unless another came close there, so a higher one may be the true one. Only the nearest neighbours are listed, so longer bonds may be left out.", "HSE06 often makes so wide a gap too narrow, by a few tenths of an eV or, in the widest, by over 2 eV, so levels may lie further from one edge or both than is given, and one just inside the true gap may be missed."], "on_the_method": {"known_error": "Only two deep acceptors' levels were checked, which were 0.06 and 0.13 eV deeper than measured."}}, "run_times": {"this_property": ["Our DFT code, r²SCAN single point (60 atoms, 12 k-points): 15 s on 16 vCPUs (AMD EPYC).", "Our DFT code, HSE06 single point with band energies (60 atoms, 6 k-points, bands at 1 k-point): 7.9 min on 32 vCPUs (AMD EPYC).", "Our DFT code, r²SCAN single point with band energies (60 atoms, 24 k-points, bands at 4 k-points): 22 s on 16 vCPUs (AMD EPYC).", "Our DFT code, r²SCAN DFPT Γ-point phonons, permittivity and Born charges with their ground state (60 atoms, 12 k-points, further k-points of its own for the field's response): 6.8 min on 16 vCPUs (AMD EPYC).", "pydefect, finite-size charge corrections, 25 runs: 2 to 5 s each on 4 vCPUs, summing to 64 s.", "Its runs, timed or not, include those on the perfect crystal, and the semilocal search for the defect's structures."]}}